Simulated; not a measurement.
{"formula": "EuMn4Al8", "space_group": "I4/mmm", "property": "Mössbauer parameters", "of": {"nucleus": "151Eu"}, "method": {"name": "r²SCAN", "program": "dft", "known_error": "In our tests its isomer shifts missed 26 measured ones by 1.3 mm/s on average, of a range of 14."}, "notes": ["The parameters are for atoms at rest. Velocities are for the γ ray of 21.54 keV. The coupling is eQVzz, for the ground level's tabulated quadrupole moment Q of +903 mb (Stone, IAEA, INDC(NDS)-0833, 2021).", "The isomer shift is against EuF₃, from the density at the nucleus by a straight line that is fitted to the measured shifts of 26 sites. It spreads the shifts of Eu(II) about half as widely again as they are measured. For Eu(III) it has held only in oxides and a fluoride. Beside Cl and Br, r²SCAN left that ion partly divalent, and its shift 4 mm/s too low. We haven't compared this nucleus's calculated couplings with measured ones.", "Spin–orbit coupling is left out, which can move the gradients at and beside Eu. In our tests it moved some heavy elements' by next to nothing, and Bi's in Bi₂Se₃ by over half.", "The gradients are those of the magnetic state, whose order, uneven filling of the orbitals or slight distortion can give a site a gradient or an asymmetry that the structure's symmetry forbids.", "In a metal, Eu that is really trivalent or of intermediate valence can come out too nearly divalent, with a shift that is several mm/s too low.", "The remaining notes are on the crystal's structure and ground state.", "r²SCAN puts Eu's filled 4f levels too high, which narrows the gap of a compound of divalent Eu or closes it, and its volume can be 5% too small. It also binds trivalent Eu too weakly, by about 0.6 eV for each Eu atom beyond its usual error, in our test against measurement.", "r²SCAN can give a metal moments that are too large, or that the real one lacks, and can choose the wrong order."], "caution": "The crystal's structure or ground state is in some doubt; see the notes after the results.", "values": {"sites": {"Eu": {"isomer_shift_mm_per_s": -5.6, "quadrupole_coupling_mm_per_s": 8.12, "Vzz_1e21_V_per_m2": 6.46, "asymmetry": 0, "Vzz_axis": "along c"}}}, "structure": {"cell": {"a": 8.912, "c": 5.228}, "sites": [["Eu", "2a", 0, 0, 0], ["Mn", "8f", 0.25, 0.25, 0.25], ["Al", "8i", 0.3437, 0, 0], ["Al", "8j", 0.272, 0.5, 0]], "relaxed_in": "r²SCAN", "starting_structure": "a calculated one from the Open Quantum Materials Database"}, "ground_state": {"method": "r²SCAN", "program": "dft", "energy_above_hull_meV_per_atom": 12, "magnetic_order": "ferrimagnetic", "kind_of_order_is_decided_in_this_method": false}, "notes_on_the_results": {"notes": ["No hyperfine field is given, since in our tests at Eu and Gd its contact part was 3 to 8 times the whole measured field.", "The remaining notes are on the crystal's structure and ground state.", "The magnetic order is undecided, since the lowest states are too close to rank with confidence.", "A non-collinear magnetic order, of which none was calculated, is likely to be lower."]}, "run_times": {"this_property": ["r²SCAN single point with electric field gradients, 2 runs (13 atoms, spin-polarised): 36 s (500 k-points) and 59 s (1,029 k-points) on 16 vCPUs (AMD EPYC)."]}}